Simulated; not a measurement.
{"formula": "Sr2Zn4SnGe3", "space_group": "P-4m2", "property": "electric field gradients and quadrupole couplings", "method": {"name": "r²SCAN", "program": "dft", "known_error": "In our tests on 74 crystals, 83 quadrupole couplings of various elements lay typically 10% from the measured ones, and within 25% four times in five, though small ones can be far off."}, "notes": ["The gradients are for atoms at rest. Vzz is the tensor's principal value of largest size. A coupling is the size of eQVzz/h, for the isotope's tabulated quadrupole moment Q (Stone, IAEA, INDC(NDS)-0833, 2021). A site's number counts its element's sites in the structure's order.", "Spin–orbit coupling is left out, which can move the gradients at and beside Sn. In our tests it moved some heavy elements' by next to nothing, and Bi's in Bi₂Se₃ by over half."], "caution": "Some of these results are doubtful; see the notes after them.", "structure": {"cell": {"a": 4.43, "c": 10.789}, "sites": [["Sr", "2g", 0, 0.5, 0.2384], ["Zn", "1a", 0, 0, 0], ["Zn", "1b", 0.5, 0.5, 0], ["Zn", "2g", 0, 0.5, 0.6435], ["Sn", "1c", 0.5, 0.5, 0.5], ["Ge", "1d", 0, 0, 0.5], ["Ge", "2g", 0, 0.5, 0.8715]], "relaxed_in": "r²SCAN", "starting_structure": "a calculated one from the Alexandria database"}, "values": {"sites": {"Sr": {"Vzz_1e21_V_per_m2": 2.41, "asymmetry": 0.12, "isotope": "87Sr", "quadrupole_coupling_size_MHz": 17.8, "highest_NQR_line_MHz": 2.96}, "Zn1": {"Vzz_1e21_V_per_m2": -2.12, "asymmetry": 0.0, "Vzz_axis": "along c", "isotope": "67Zn", "quadrupole_coupling_size_MHz": 6.26, "highest_NQR_line_MHz": 1.88}, "Zn2": {"Vzz_1e21_V_per_m2": -2.22, "asymmetry": 0.0, "Vzz_axis": "along c", "isotope": "67Zn", "quadrupole_coupling_size_MHz": 6.55, "highest_NQR_line_MHz": 1.97}, "Zn3": {"Vzz_1e21_V_per_m2": -3.44, "asymmetry": 0.56, "Vzz_axis": "along c (towards a neighbouring Ge)", "isotope": "67Zn", "quadrupole_coupling_size_MHz": 10.2, "highest_NQR_line_MHz": 2.89}, "Sn": {"Vzz_1e21_V_per_m2": -18.0, "asymmetry": 0.0}, "Ge1": {"Vzz_1e21_V_per_m2": -12.3, "asymmetry": 0.0, "isotope": "73Ge", "quadrupole_coupling_size_MHz": 58.1, "highest_NQR_line_MHz": 9.68}, "Ge2": {"Vzz_1e21_V_per_m2": 0.66, "asymmetry": 0.08, "isotope": "73Ge", "quadrupole_coupling_size_MHz": 3.12, "highest_NQR_line_MHz": 0.52}}}, "ground_state": {"method": "r²SCAN", "program": "dft", "energy_above_hull_meV_per_atom": 4, "magnetic_order": "none"}, "notes_on_the_results": {"notes": ["At Sr, Sn, Ge1 and Ge2, a coarser mesh of k-points may change the gradient by up to a quarter, or by 0.04 × 10²¹ V/m² where it is small."]}, "run_times": {"this_property": ["r²SCAN single point with electric field gradients (10 atoms, 1,960 k-points): 27 s on 16 vCPUs (AMD EPYC).", "r²SCAN single point with electric field gradients (10 atoms, 864 k-points): 47 s on 4 vCPUs (AMD EPYC).", "Together these used 10 vCPU-minutes."]}}